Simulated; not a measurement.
{"formula": "Y5SbTe5", "space_group": "C2/m", "property": "surface energy and work function", "of": {"face": "(0 1 0)", "termination": "Y5SbTe5, with Y5SbTe5 at 3.07 Å beneath it as cut"}, "method": {"name": "r²SCAN+rVV10 on a slab", "program": "dft", "known_error": "In our r²SCAN tests, work functions were 0.2 eV too low on average and up to 0.7 (37 faces of 16 crystals), and five elements' mean surface energies within 21% of measurement; compounds' are untested."}, "notes": ["The surface stress is rough: in our test on one face of a metal, it went from 0.8 to 1.9 N/m with the mesh and the thickness.", "The cut breaks 7.1 Y–Te (3.07 Å) and 1.8 Y–Sb (3.07 Å) bonds per nm², for the two new faces together.", "The slab is bare and stoichiometric. A learned potential (PET-OMat) chose its cut and starting positions, from which r²SCAN+rVV10 relaxed it. A reconstruction may have been missed, and no other thickness was tried.", "The values leave out spin–orbit coupling."], "values": {"surface_energy_J_per_m2": 0.54, "work_function_eV": 3.38, "tensile_surface_stress_averaged_over_directions_N_per_m": 0.9, "outer_atoms_move_out_from_slab_middle_A": {"Y": -0.21, "Sb": 0.16, "Te": {"least": 0.14, "greatest": 0.39}}}, "structure": {"cell": {"a": 13.679, "b": 6.145, "c": 8.643, "beta": 108.38}, "sites": [["Y", "2a", 0, 0, 0], ["Y", "4i", 0.3368, 0, 0.1689], ["Y", "4i", 0.3374, 0, 0.6684], ["Sb", "2b", 0, 0.5, 0], ["Te", "2d", 0, 0.5, 0.5], ["Te", "4i", 0.1648, 0, 0.3372], ["Te", "4i", 0.1658, 0, 0.8289]], "relaxed_in": "r²SCAN+rVV10", "starting_structure": "a calculated one from the Alexandria database", "slab": {"atoms": 44, "thickness_A": 12.3, "surface_cell": {"a": 8.64, "b": 13.68, "gamma": 71.6}}}, "ground_state": {"method": "r²SCAN+rVV10", "program": "dft", "energy_above_hull_meV_per_atom": 0, "magnetic_order": "none"}, "run_times": {"this_property": ["The learned potential PET-OMat, first guess at the structure, which DFT may not use (11 atoms): 8 s on 4 vCPUs (AMD EPYC).", "The learned potential PET-OMat, screening and relaxations of candidate slabs, 3 runs (at most 112 atoms): from 38 s (1 face) to 3.1 min (15 faces) on 16 vCPUs (AMD EPYC), summing to 4.4 min.", "r²SCAN+rVV10 relaxation in a fixed cell, 4 runs (cell with vacuum): from 42 s (44 atoms, 15 k-points, 4 steps) to 1.7 min (44 atoms, 20 k-points, 4 steps) on 16 vCPUs, summing to 4.2 min.", "r²SCAN+rVV10 single point, 8 runs: from 19 s (11 atoms, 648 k-points) to 1.7 min (44 atoms, 40 k-points, cell with vacuum) on 16 vCPUs, summing to 6.7 min.", "Together these used 4.1 vCPU-hours.", "These runs were for 4 cuts of its faces together."]}}